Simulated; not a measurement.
{"formula": "MgNi2In", "space_group": "Fm-3m", "property": "surface energy and work function", "of": {"face": "(1 1 0)", "termination": "MgNi2In, with MgNi2In at 2.16 Å beneath it as cut"}, "method": {"name": "r²SCAN on a slab", "program": "dft", "known_error": "In our r²SCAN tests, work functions were 0.2 eV too low on average and up to 0.7 (37 faces of 16 crystals), and five elements' mean surface energies within 21% of measurement; compounds' are untested."}, "notes": ["The slab has no spin, so any moment that Ni would take up at the face is left out.", "The surface stress is rough: in our test on one face of a metal, it went from 0.8 to 1.9 N/m with the mesh and the thickness.", "The cut breaks 15.1 Mg–In (3.06 Å), 15.1 Mg–Ni (2.65 Å), 15.1 Ni–In (2.65 Å) and 15.1 Ni–Ni (3.06 Å) bonds per nm², for the two new faces together.", "The slab is bare and stoichiometric. A learned potential (PET-OMat) chose its cut and starting positions, from which r²SCAN relaxed it. A reconstruction may have been missed, and no other thickness was tried."], "values": {"surface_energy_J_per_m2": 1.25, "work_function_eV": 4.3, "tensile_surface_stress_averaged_over_directions_N_per_m": 2.2, "outer_atoms_move_out_from_slab_middle_A": {"Mg": 0.14, "Ni": -0.22, "In": 0.21}}, "structure": {"cell": {"a": 6.118}, "sites": [["Mg", "4a", 0, 0, 0], ["Ni", "8c", 0.25, 0.25, 0.25], ["In", "4b", 0.5, 0.5, 0.5]], "relaxed_in": "r²SCAN", "starting_structure": "a calculated one from the Materials Project", "slab": {"atoms": 28, "thickness_A": 15.1, "surface_cell": {"a": 4.33, "b": 6.12, "gamma": 90.0}}}, "ground_state": {"method": "r²SCAN", "program": "dft", "energy_above_hull_meV_per_atom": 15, "magnetic_order": "none"}, "run_times": {"this_property": ["The learned potential PET-OMat, first guess at the structure, which DFT may not use (4 atoms): 10 s on 4 vCPUs (Intel Xeon).", "The learned potential PET-OMat, screening and relaxations of candidate slabs, 3 runs (at most 112 atoms): from 18 s (1 face) to 75 s (8 faces) on 16 vCPUs (Intel Xeon), summing to 1.9 min.", "r²SCAN relaxation in a fixed cell, 5 runs (cell with vacuum, 4 steps): from 11 s (16 atoms, 81 k-points) to 39 s (40 atoms, 45 k-points) on 16 vCPUs (AMD EPYC), summing to 2.2 min.", "r²SCAN single point, 6 runs: from 19 s (20 atoms, 169 k-points, cell with vacuum) to 60 s (40 atoms, 91 k-points, cell with vacuum) on 16 vCPUs (AMD EPYC), summing to 3.6 min.", "r²SCAN single point, 4 runs: from 19 s (4 atoms, 3,211 k-points) to 91 s (4 atoms, 3,510 k-points) on 4 vCPUs, summing to 2.8 min.", "Together these used 2.3 vCPU-hours.", "These runs were for 5 cuts of its faces together."]}}